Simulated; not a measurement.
{"formula": "Rh6GaAl5", "space_group": "Cmmm", "property": "plasma frequency and Fermi velocity", "method": {"name": "r²SCAN", "program": "The DFT code and BoltzTraP2 26.3.1", "known_error": "In our tests on 28 metals, its plasma frequencies missed the measured ones by 13% in the median and were mostly too high, most of all in the magnets Fe and FeSn, at 1.7 and 2.6 times the measured."}, "notes": ["BoltzTraP2 interpolated the bands from 4048 irreducible k-points. The sums over the Fermi surface are at 300 K, without spin–orbit coupling. The plasma frequency is Drude's, unscreened. All electrons are taken to have one mean free path λ, which isn't calculated. Correlations that make electrons heavier are left out."], "structure": {"cell": {"a": 4.219, "b": 12.656, "c": 5.957}, "sites": [["Rh", "4k", 0, 0, 0.2506], ["Rh", "8n", 0, 0.3331, 0.2504], ["Ga", "2b", 0.5, 0, 0], ["Al", "2c", 0.5, 0, 0.5], ["Al", "4i", 0, 0.1676, 0], ["Al", "4j", 0, 0.1669, 0.5]], "relaxed_in": "r²SCAN", "starting_structure": "a calculated one from the Alexandria database"}, "values": {"plasma_frequency_eV": 4.96, "rms_fermi_velocity_1e5_m_per_s": 7.4, "resistivity_times_mean_free_path_1e-16_ohm_m2": 17.3, "lowest_plasma_frequency_eV": 4.76, "highest_plasma_frequency_eV": 5.07, "resistivity_times_mean_free_path_along_best_axis_1e-16_ohm_m2": 16.5, "resistivity_times_mean_free_path_along_worst_axis_1e-16_ohm_m2": 18.2}, "ground_state": {"method": "r²SCAN", "program": "dft", "energy_above_hull_meV_per_atom": 1, "magnetic_order": "none"}, "notes_on_the_results": {"notes": ["The plasma frequency is 5.07 eV along a, 5.06 along b and 4.76 along c, with a root mean square of 4.96. On their own k-mesh, these sums have 0.23 states per eV and atom at the Fermi level.", "The resistivity times λ is 16.5 × 10⁻¹⁶ Ω m² along a, 17.1 along b and 18.2 along c, with a harmonic mean of 17.3."]}, "run_times": {"this_property": ["r²SCAN single point with band energies, 13 runs (12 atoms, 320 k-points): from 9 s (bands at 99 k-points) to 22 s (bands at 1,012 k-points) on 16 vCPUs (AMD EPYC), summing to 3.4 min.", "BoltzTraP2, band interpolation and Boltzmann transport, 4 runs (12 atoms, 7 bands): from 9 s (99 irreducible k-points) to 23 s (1,530 irreducible k-points) on 4 vCPUs (AMD EPYC), summing to 56 s.", "BoltzTraP2, band interpolation and Boltzmann transport (12 atoms, 7 bands, 4,048 irreducible k-points): 2.5 min on 32 vCPUs (AMD EPYC).", "Together these used 2.3 vCPU-hours."]}}